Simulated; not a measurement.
{"formula": "FrK2PdF5", "space_group": "P4/mbm", "property": "spin–orbit splittings at the band edges", "method": {"name": "r²SCAN with spin–orbit coupling", "program": "dft", "known_error": "In our tests on 11 semiconductors with no atom heavier than tellurium, r²SCAN's split-off energies were typically 5% under the measured ones (in Carrier and Wei, arXiv:cond-mat/0403409), while its gaps are usually too narrow, and its spin splittings have had only one test against measurement (Sakano et al., arXiv:1205.3005)."}, "notes": ["The bands, and so the gap, were made self-consistent with spin–orbit coupling, with no atom moved.", "The crystal has an inversion, which with time reversal keeps every level twofold, so no band's spins are split.", "Coordinates of k are in the reciprocal axes of the conventional cell.", "The remaining notes are on the crystal's structure and ground state.", "Nearly all the compounds of Fr from which the hull is built are copies of like elements' compounds, so a missing competing phase is likelier than usual.", "In our tests on compounds of Rh, Ir, Pd, Pt or Au with oxygen or a halogen, the gap in r²SCAN was typically 30 to 50% narrower than HSE06's, which may itself be too wide.", "With spin–orbit coupling a gap in r²SCAN is usually too narrow, so it needn't be nearer the real one than the gap without."], "values": {"r²SCAN_gap_without_the_coupling_eV": 2.75, "r²SCAN_gap_with_the_coupling_eV": 2.62, "valence_top_at": "Z", "conduction_bottom_at": "near k = (0.27, 0.27, 0.5)", "valence_spin_splitting_meV": 0, "valence_spin_splitting_coefficient_α_eV_Å": 0, "conduction_spin_splitting_meV": 0, "conduction_spin_splitting_coefficient_α_eV_Å": 0}, "structure": {"cell": {"a": 7.39, "c": 6.225}, "sites": [["Fr", "2a", 0, 0, 0], ["K", "4h", 0.1765, 0.6765, 0.5], ["Pd", "2d", 0, 0.5, 0], ["F", "2b", 0, 0, 0.5], ["F", "8k", 0.3703, 0.8703, 0.2286]], "relaxed_in": "r²SCAN", "starting_structure": "a guess, made by putting other elements into another crystal's structure, with its cell estimated from like compounds, by learned potentials and a fit to DFT's volumes"}, "ground_state": {"method": "r²SCAN", "program": "dft", "energy_above_hull_meV_per_atom": 0, "magnetic_order": "none"}, "notes_on_the_results": {"notes": ["Without the coupling, the valence edge at Z has three levels within 15 meV. With it, the second pair of levels there lies 23 meV lower than the first, and the third 138 meV lower. The closest fit to one threefold level has a split-off energy of 126 meV. That doesn't count as a value, since without the coupling another level lies only 8.6 meV beyond them, and may be among those pairs.", "Without the coupling, the conduction edge isn't a threefold level that lies clear of the other bands, so it gets no split-off energy."]}, "run_times": {"this_property": ["r²SCAN+SOC single point with band energies (18 atoms, 36 k-points, with a search for the band edges over many further k-points): 4.6 min on 16 vCPUs (Intel Xeon)."]}}